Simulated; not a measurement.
{"formula": "La5AuGa2", "space_group": "I4/mcm", "property": "magnetic ground state among collinear orders", "method": {"name": "r²SCAN", "program": "dft", "known_error": "On metals with no moment on V to Ni or in an f shell in our tests, it told rightly whether a magnet has a net moment or is an antiferromagnet in 4 of 7, gave moments to 7 of 18 that have no magnetic order, and made weak magnets' moments several times too large. Its competing phases and elements may have used any of our builds. Put on one zero, their energies agreed within 0.13 meV per atom in nine of ten, but about one magnetic run in fifty ended in another state."}, "notes": ["The moments are spins alone, and a site's is that within a sphere whose radius is about 0.4 of its atom's shortest bond.", "A label such as La2 counts that element's sites, in the structure's order.", "The values with spin–orbit coupling rest on a further run, with no atom moved and the spins started along c. All the others leave it out."], "caution": "Some of these results are doubtful; see the notes after them.", "values": {"magnetic_order": "ferromagnetic", "kind_of_order_is_decided_in_this_method": false, "net_moment_μB_per_formula_unit": 0.84, "magnetisation_T": 0.041, "site_moments_μB": {"La2": 0.08}, "spin_polarisation_at_fermi_level_percent": -14, "with_spin_orbit": {"net_spin_moment_μB_per_formula_unit": 0.79}, "without_it_on_the_same_k_points": {"net_spin_moment_μB_per_formula_unit": 0.77}, "list_of_orders": [{"order": "parallel spins", "energy_meV_per_magnetic_atom": 0}, {"order": "no moments", "energy_meV_per_magnetic_atom": 8.7}]}, "structure": {"cell": {"a": 7.869, "c": 15.448}, "sites": [["La", "4c", 0, 0, 0], ["La", "16l", 0.1752, 0.6752, 0.149], ["Au", "4a", 0, 0, 0.25], ["Ga", "8h", 0.3856, 0.8856, 0]], "relaxed_in": "r²SCAN", "starting_structure": "a calculated one from the Alexandria database"}, "ground_state": {"method": "r²SCAN", "program": "dft", "energy_above_hull_meV_per_atom": 40}, "notes_on_the_results": {"notes": ["By their coarse meshes of k-points, the list's energies can be several meV off.", "The polarisation is averaged over about 0.1 eV, and is negative since it favours the minority spin.", "The magnetic order is undecided, since a rougher run with opposed spins, which are slight within the atomic spheres, ended near or below parallel spins and wasn't followed up. The values are for the lowest of the other states. DFT often gives a metal weak moments that the real one lacks, so this one's may not be real.", "No state is clearly lower than this one, of those found from seven collinear starts. The list's distances and energies, per magnetic atom, are from rougher runs with fewer k-points, on the structure relaxed from parallel spins. With the two compared states relaxed and with the full k-points, the best other state lies 9.1 meV per magnetic atom higher. One rougher run, whose opposed spins are slight within the atomic spheres, ended 1.4 meV per magnetic atom above parallel spins, and isn't counted among the other states. So parallel spins may lead by less or not at all. The atoms that count as magnetic here are 4/5 of the La."]}}